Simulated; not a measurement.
{"formula": "Cd3Te2Se", "space_group": "Cc", "property": "point defect", "of": {"defect": "interstitial H"}, "method": {"name": "HSE06 supercell at one k-point, with the atoms held where r²SCAN+rVV10 left them after a search in PBEsol, and corrected for its size", "program": "VASP 6.6.1, with our DFT code for the band gap and the permittivities, and pydefect 0.10.1 for the correction", "known_error": "Hydrogen's levels were 0.09 eV from measured ones on average in eight semiconductors."}, "notes": ["Charges from +1 to −1 were calculated, in a supercell of 48 atoms whose images lie 11.9 Å apart. There, at one mean-value k-point, away from Γ, VASP relaxed eleven defect structures with PBEsol, and then, with r²SCAN+rVV10, the best at each charge that the defect held. A relaxation stops, often at its first step in the second functional, once it is predicted to gain under 4 meV more in the first or 8 meV in the second, and that gain is counted. One that runs out of steps may have up to 50 meV left. The size correction (after Kumagai and Oba) uses a static permittivity of 10.4.", "Only its likeliest places were calculated, so a lower one may have been missed. Only the nearest neighbours are listed, so longer bonds may be left out.", "The remaining notes are on the crystal's structure and ground state.", "Without spin–orbit coupling, a narrow gap in r²SCAN+rVV10 of a compound of Sb, Te, Hg or Tl can be too wide as well as too narrow.", "With spin–orbit coupling a gap in r²SCAN+rVV10 is usually too narrow, so it needn't be nearer the real one than the gap without."], "caution": "Some of these results are doubtful; see the notes after them.", "values": {"host_band_gap_eV": 1.47, "stable_charges": [1, -1], "further_charges_may_be_stable": true, "transition_levels": [{"charges": "+1/-1", "above_valence_band_eV": 1.37, "below_conduction_band_eV": 0.1}]}, "structure": {"cell": {"a": 7.808, "b": 13.531, "c": 7.801, "beta": 109.37}, "sites": [["Cd", "4a", 0, 0.0756, 0], ["Cd", "4a", 0.0038, 0.2404, 0.5182], ["Cd", "4a", 0.0236, 0.4164, 0.0196], ["Te", "4a", 0.3831, 0.0846, 0.1373], ["Te", "4a", 0.3844, 0.2533, 0.6368], ["Se", "4a", 0.3839, 0.42, 0.138]], "relaxed_in": "r²SCAN+rVV10", "starting_structure": "a calculated one from the Alexandria database"}, "ground_state": {"method": "r²SCAN+rVV10", "program": "our DFT code", "energy_above_hull_meV_per_atom": 7, "magnetic_order": "none"}, "notes_on_the_results": {"notes": ["VASP then ran HSE06 on three of the defect's structures and on the perfect cell, with the atoms held. Those are the states that were stable in r²SCAN or might become so, and the hybrid hasn't tested any other charge. The valence-band top is the perfect cell's highest level, moved by r²SCAN's step from its k-point to the true top, and the gap of 1.5 eV is HSE06's by our DFT code. These values leave out spin–orbit coupling, which narrows the ground state's gap by 0.21 eV.", "As the Fermi level rises through the gap, the defect's charge goes from +1 to −1. (+1/−1) lies 1.37 eV above the valence-band top and 0.10 eV below the conduction-band bottom. It takes more than one electron at once, but there the charge 0 lies 0.09 eV higher by a hydrogen-like estimate, so near that a negative U isn't shown.", "Counting from the valence-band top, the study from r²SCAN+rVV10's energies, in the same gap, has (+1/−1) at 1.19 eV.", "At a charge of +1, it has 1 Se at 1.50 Å, and one Cd atom has moved 0.8 Å away from it. At a charge of −1, it has 2 Cd at 1.90 to 1.96 Å.", "The level (+1/−1) lies so near the conduction-band bottom that the charge −1 may not be stable."]}, "run_times": {"this_property": ["Our DFT code, r²SCAN single point, 2 runs (12 atoms): 49 s (3×3×3 k-mesh) and 52 s (108 k-points) on 4 vCPUs.", "Our DFT code, r²SCAN single point with band energies, 2 runs (12 atoms, 3×3×3 k-mesh): 15 s (bands at 5 k-points) and 65 s (bands at 80 k-points) on 4 vCPUs.", "Our DFT code, HSE06 single point (12 atoms, 36 k-points): 3.1 min on 16 vCPUs (AMD EPYC).", "Our DFT code, r²SCAN single point with band energies (12 atoms, 60 k-points, bands at 4 k-points): 60 s on 4 vCPUs (Intel Xeon Platinum 8259CL).", "Our DFT code, r²SCAN DFPT Γ-point phonons, permittivity and Born charges with their ground state (12 atoms, 4×4×4 k-mesh, 6×6×6 k-mesh for the density and further k-points of its own for the field's response): 17 s on one H100 GPU.", "pydefect, finite-size charge corrections, 13 runs: 2 to 3 s each on 4 vCPUs, summing to 29 s.", "Its runs, timed or not, include those on the perfect crystal, and the semilocal search for the defect's structures."]}}